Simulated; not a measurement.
{"formula": "SrLa4ON4", "space_group": "I4/m", "property": "band gap", "method": {"name": "HSE06, without phonons or spin–orbit coupling, but for the values that name the coupling", "program": "dft", "known_error": "In our tests on 150 semiconductors to which it gave 1 to 4 eV, HSE06 missed the measured gap by 0.3 eV on average, and was up to about 1 eV too narrow in ionic ones."}, "notes": ["In our tests on 16 gaps under 4 eV, HSE06 with the coupling was 0.2 eV narrower than measured on average, and it can be 1 eV narrower in an ionic crystal.", "Coordinates of k are in the reciprocal axes of the conventional cell."], "values": {"band_gap_eV": 1.38, "gap_type": "direct", "valence_top_at": "zone-boundary point k = (0.5, 0.5, 0)", "conduction_bottom_at": "zone-boundary point k = (0.5, 0.5, 0)", "least_direct_gap_eV": 1.38, "band_gap_with_spin_orbit_eV": 1.32}, "structure": {"cell": {"a": 8.378, "c": 5.26}, "sites": [["Sr", "2a", 0, 0, 0], ["La", "8h", 0.1967, 0.3998, 0], ["O", "2b", 0, 0, 0.5], ["N", "8h", 0.1035, 0.6848, 0]], "relaxed_in": "r²SCAN", "starting_structure": "a calculated one, made by putting other elements into a structure from the Materials Project or the Crystallography Open Database and relaxing it with the learned potential PET-OMat"}, "ground_state": {"method": "r²SCAN", "program": "dft", "energy_above_hull_meV_per_atom": 20, "band_gap_eV": 0.82, "magnetic_order": "none"}, "notes_on_the_results": {"notes": ["The gap with spin–orbit coupling is HSE06's, less the 0.06 eV that the coupling takes from the gap in r²SCAN on this structure."]}, "run_times": {"this_property": ["HSE06 single point with band energies (10 atoms, 5×5×5 k-mesh, bands at 4 k-points): 32 s on 16 vCPUs (AMD EPYC).", "r²SCAN+SOC single point with band energies (10 atoms, 96 k-points, with a search for the band edges over many further k-points): 16 s on 16 vCPUs (AMD EPYC).", "Together these used 13 vCPU-minutes.", "Of these, the runs added for a study of the band edges with spin–orbit coupling (methods run: r²SCAN+SOC) used 4.3 vCPU-minutes.", "A calculation may also rest on runs that weren't added for it."]}}